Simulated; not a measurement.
{"formula": "K2MgVBr6", "space_group": "P2_1/c", "property": "magnetic ordering temperature, exchange couplings and magnons", "method": {"name": "r²SCAN+U+rVV10 (U = 1 eV on V) fit to collinear orders' energies, with a classical Monte Carlo", "program": "The DFT code and UppASD 6.0.2", "known_error": "On oxides and fluorides with a U it was mostly too low, and came within a quarter of the measured ordering temperature for 7 of 9 in our first test but only 1 of 11 in a second, where it gave 0.1 to 2 times the measured one, and it was far too high for a ferromagnetic iodide."}, "notes": ["These values belong to the calculated collinear order, which may well not be the real one, and another order would have others.", "The couplings are from the energies of collinear orders, with the relaxed crystal held. 13 runs were made, in cells of up to 40 atoms. The k-meshes have 12 to 24 points.", "The Curie–Weiss temperature is much rougher than an ordering temperature, and can have the wrong sign where couplings compete.", "A coupling's neighbours are the number of such pairs that an atom of its first site has, on average.", "With the same couplings, quantum spins S would have mean-field and Curie–Weiss temperatures (S + 1)/S times as large as these classical ones.", "With a U the couplings and magnons may still be too strong. Classical spins order too low, which can hide that in the temperature.", "The remaining notes are on the crystal's structure and ground state.", "In our tests on five chlorides and bromides, the gap in r²SCAN with a U was up to 1.5 eV too narrow.", "r²SCAN+U+rVV10 can choose the wrong magnetic order, or give one to a crystal that really has none."], "caution": "The crystal's structure or ground state is in some doubt; see the notes after the results.", "structure": {"cell": {"a": 7.2, "b": 7.457, "c": 12.631, "beta": 124.66}, "sites": [["K", "4e", 0.274, 0.0714, 0.7502], ["Mg", "2a", 0, 0, 0], ["V", "2d", 0.5, 0, 0.5], ["Br", "4e", 0.1687, 0.0061, 0.2505], ["Br", "4e", 0.2371, 0.6991, 0.0395], ["Br", "4e", 0.3434, 0.2004, 0.0395]], "relaxed_in": "r²SCAN+U+rVV10 (U = 1 eV on V)", "starting_structure": "a calculated one from the Alexandria database"}, "values": {"curie_temperature_K": 3.1, "mean_field_temperature_K": 4.0, "curie_weiss_temperature_K": 4.0, "model_keeps_the_order": true, "magnon_bandwidth_meV": 1.0, "spin_wave_stiffness_meV_Å2": 6.0, "exchange_stiffness_pJ_per_m": 0.03, "mean_spins_with_what_they_induce_μB": {"V": 3.0}, "chief_couplings": [{"pair": "V–V", "distance_Å": 7.2, "neighbours": 2, "J_meV": 0.12}, {"pair": "V–V", "distance_Å": 7.34, "neighbours": 8, "J_meV": 0.06}, {"pair": "V–V", "distance_Å": 7.46, "neighbours": 2, "J_meV": 0.15}]}, "ground_state": {"method": "r²SCAN+U+rVV10", "program": "dft", "energy_above_hull_meV_per_atom": 34, "magnetic_order": "ferromagnetic", "kind_of_order_is_decided_in_this_method": false}, "notes_on_the_results": {"notes": ["They are fitted to E = −Σ J e·e over pairs of unit vectors, so a positive J favours parallel spins. There are 4 couplings, out to 7.5 Å, which take in those of longer bonds. The fit misses the energies by 0.01 meV per spin, where those energies span 0.79 meV per spin.", "All of one atom's couplings add up to: V +1.04 meV.", "In the model this order is stable against every small turn, so no spiral, canting or other order lies lower.", "The magnons are from linear spin-wave theory without anisotropy. Their stiffness is the geometric mean of three principal values that run from 4.5 to 7.9 meV Å².", "The remaining notes are on the crystal's structure and ground state.", "The magnetic order is undecided, since the lowest states are too close to rank with confidence. The spins lie 7.2 Å or more apart and hardly couple, so they would be paramagnetic at all but the lowest temperatures.", "The gap depends on the order: in r²SCAN+U+rVV10 and on the same k-points, another state, with opposed spins and no net moment, has a gap that is 0.14 eV wider."]}, "run_times": {"this_property": ["r²SCAN+U+rVV10 single point, 13 runs (spin-polarised): from 17 s (20 atoms, 24 k-points) to 46 s (40 atoms, 12 k-points) on 16 vCPUs (Intel Xeon), summing to 6.3 min.", "UppASD, classical Heisenberg Monte Carlo temperature scan with the model's ground state and spin waves (2 spins and 12 couplings per cell, supercells of some thousands of spins): 25 s on 16 vCPUs (AMD EPYC).", "Together these used 1.8 vCPU-hours."]}}